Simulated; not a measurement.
{"material": "amorphous ErNbO₄ on Si₃Ge", "family": "amorphous insulators on silicon, germanium and other cubic channels", "design": {"channel": "Si3Ge", "host": "Nb", "guest": "Er", "share": 0.5, "nitrogen": 0}, "what": "one periodic stack of amorphous ErNbO₄ and Si₃Ge(001), with two interfaces", "formula": "Er19Nb19Ge24O92Si64", "method": "A stack is periodic, with two abrupt interfaces on Si₃Ge(001), and has no native oxide, interlayer, hydrogen or fixed charge. The insulator has just enough extra anions to take the electrons of the faces' cut bonds. The channel is an unstrained, ordered cell of eight atoms, and not a random alloy. The insulator was melted and quenched between the faces by the learned potential PET-MAD, with every mass set to 25 u, under restraints that keep the channel whole, its back bonds free of anions, the anions apart and the film unpolarised. Then r²SCAN relaxed it for up to about eight steps at one k-point, with the channel's inner planes held, and lined up the two sides by the potentials at their atoms. The insulator's edges are medians over 6 cells of the glass alone, which PET-MAD quenched and r²SCAN relaxed. They are from PBE0 with 1/ε∞ of exact exchange, in one snapshot of PET-MAD's zero-point and 300 K vibrations. The channel's edges are HSE06's at r²SCAN's lattice, with the valence edge raised as spin–orbit coupling raises r²SCAN's. The code is our DFT code, but for the channel's lattice and spin–orbit shift and the glass's ε∞, which are VASP's.", "check_against_measurements": {"summary": "This method failed its check, against internal photoemission from one group on 12 channels and photoemission from seven groups on silicon. Between channels, a change in the insulator's conduction edge over the channel's valence edge was 0.68 eV off (root mean square), where 0.5 was allowed and predicting no change gives 0.70. A change of insulator was 0.69 eV off for electrons, against 0.64, and 0.87 for holes, against 0.92. Without silica, both were about twice as far off as predicting no change. Against internal photoemission, the conduction edges of insulators other than silica lay 0.5 eV too low on silicon, on average, and 0.5 eV too high on germanium. Barriers for holes were 0.7 eV too high on average, and Al₂O₃'s and HfO₂'s on silicon 0.9 to 2.3 eV too high. Nine of the alloy channels weren't compared, SiGe among them. The channel's gap, which the barrier for electrons subtracts, is unchecked, as are the density, the permittivity and the bonds.", "properties": {}}, "known_limit": "Where our DFT code holds a lanthanide's 4f shell in the core, it uses pslibrary's PAW files with an added f projector. That projector was set by agreement with VASP, so a repeat in VASP isn't wholly independent.", "caveats": ["The potential feels no long-range field, and it sets where the ions near the interface end up, and so the interface's dipole. Melting eight pairs again in r²SCAN moved their mean barriers by up to 0.7 eV, and the standard errors leave that out.", "A stack has a gap if r²SCAN gives it over 0.3 eV at its one k-point. The others are averaged in, and the mean is unsound if they are the majority.", "The learned potential treated Er as Y. DFT has Er with its 4f shell in the core, so the edges leave out any 4f levels.", "By our own rule, a cell is partly crystallised if its cations' strongest Bragg peak is over half a perfect crystal's. Glassy ones have 0.15 to 0.4 of it, and some lie between.", "The hybrid's gaps of these glasses can miss those of real films by about 2 eV either way. Silica's is 9.9 eV against a measured 8.9 (Afanas'ev and Stesmans, 2000)."], "this_stack": {"electron_barrier_ev": 0.521, "hole_barrier_ev": 3.926, "r2scan_gap_at_one_k_point_ev": 0.457}, "mean_of_all_stacks": {"electron_barrier_ev": 0.683, "hole_barrier_ev": 3.765, "percent_with_a_gap": 60.0}, "partly_crystallised": false, "strongest_bragg_peak_of_the_cations": 0.248, "mean_atom_of_the_channel_faces": {"bonds_to_insulator_anions": 2.062, "bonds_to_insulator_cations": 0.0, "bonds_along_the_face": 0.0, "share_with_under_four_bonds": 0.0}, "largest_force_left_ev_angstrom": 0.235, "quench_ps": 14.7, "structure_from_learned_potential": {"lattice_angstrom": [[10.99, 0.0, 0.0], [0.0, 10.99, 0.0], [0.0, 0.0, 31.636]], "sites_fractional": [["Si", 0.0051, 0.028, 0.4332], ["Si", 0.214, 0.2333, 0.4407], ["Si", 0.0301, 0.5238, 0.4406], ["Si", 0.2369, 0.7284, 0.4337], ["Si", 0.5315, 0.0166, 0.4396], ["Si", 0.7398, 0.2252, 0.4309], ["Si", 0.5081, 0.5252, 0.4381], ["Si", 0.7225, 0.7195, 0.4315], ["Ge", 0.1217, 0.3751, 0.3933], ["Si", 0.374, 0.1267, 0.4002], ["Ge", 0.1191, 0.8735, 0.395], ["Si", 0.3734, 0.6229, 0.3898], ["Ge", 0.6147, 0.3718, 0.396], ["Si", 0.8717, 0.1233, 0.3856], ["Ge", 0.6192, 0.8718, 0.3916], ["Si", 0.8792, 0.619, 0.3945], ["Si", 0.999, 0.2526, 0.3468], ["Ge", 0.2527, 0.001, 0.3511], ["Si", 0.996, 0.749, 0.3491], ["Ge", 0.2497, 0.4968, 0.3471], ["Si", 0.4928, 0.2476, 0.3505], ["Ge", 0.747, 0.9937, 0.3457], ["Si", 0.4952, 0.7487, 0.3471], ["Ge", 0.7491, 0.4942, 0.3498], ["Si", 0.1236, 0.1264, 0.304], ["Si", 0.3764, 0.3736, 0.304], ["Si", 0.1236, 0.6264, 0.304], ["Si", 0.3764, 0.8736, 0.304], ["Si", 0.6236, 0.1264, 0.304], ["Si", 0.8764, 0.3736, 0.304], ["Si", 0.6236, 0.6264, 0.304], ["Si", 0.8764, 0.8736, 0.304], ["Si", 0.9986, 0.0014, 0.2615], ["Si", 0.2514, 0.2486, 0.2615], ["Si", 0.9986, 0.5014, 0.2615], ["Si", 0.2514, 0.7486, 0.2615], ["Si", 0.4986, 0.0014, 0.2615], ["Si", 0.7514, 0.2486, 0.2615], ["Si", 0.4986, 0.5014, 0.2615], ["Si", 0.7514, 0.7486, 0.2615], ["Ge", 0.1236, 0.3736, 0.2181], ["Si", 0.3764, 0.1264, 0.2181], ["Ge", 0.1236, 0.8736, 0.2181], ["Si", 0.3764, 0.6264, 0.2181], ["Ge", 0.6236, 0.3736, 0.2181], ["Si", 0.8764, 0.1264, 0.2181], ["Ge", 0.6236, 0.8736, 0.2181], ["Si", 0.8764, 0.6264, 0.2181], ["Si", 0.9986, 0.2486, 0.1737], ["Ge", 0.2514, 0.0014, 0.1737], ["Si", 0.9986, 0.7486, 0.1737], ["Ge", 0.2514, 0.5014, 0.1737], ["Si", 0.4986, 0.2486, 0.1737], ["Ge", 0.7514, 0.0014, 0.1737], ["Si", 0.4986, 0.7486, 0.1737], ["Ge", 0.7514, 0.5014, 0.1737], ["Si", 0.1236, 0.1264, 0.1303], ["Si", 0.3764, 0.3736, 0.1303], ["Si", 0.1236, 0.6264, 0.1303], ["Si", 0.3764, 0.8736, 0.1303], ["Si", 0.6236, 0.1264, 0.1303], ["Si", 0.8764, 0.3736, 0.1303], ["Si", 0.6236, 0.6264, 0.1303], ["Si", 0.8764, 0.8736, 0.1303], ["Si", 0.0093, 0.9912, 0.09], ["Si", 0.2489, 0.2526, 0.0877], ["Si", 0.9945, 0.5128, 0.0868], ["Si", 0.2481, 0.7564, 0.0846], ["Si", 0.489, 0.009, 0.0861], ["Si", 0.7476, 0.2488, 0.0905], ["Si", 0.5016, 0.5042, 0.0873], ["Si", 0.7505, 0.7475, 0.0849], ["Ge", 0.126, 0.388, 0.047], ["Si", 0.3629, 0.1334, 0.0398], ["Ge", 0.1007, 0.8616, 0.0372], ["Si", 0.3898, 0.6415, 0.044], ["Ge", 0.619, 0.3631, 0.0457], ["Si", 0.8878, 0.1289, 0.0551], ["Ge", 0.6131, 0.877, 0.045], ["Si", 0.8825, 0.6346, 0.0366], ["Si", 0.9952, 0.258, 0.0105], ["Ge", 0.1891, 0.0416, 0.9969], ["Si", 0.9399, 0.767, 0.9728], ["Ge", 0.2713, 0.5023, 0.0035], ["Si", 0.4704, 0.2772, 0.998], ["Ge", 0.7738, 0.9931, 0.0129], ["Si", 0.5082, 0.7612, 0.993], ["Ge", 0.7793, 0.4566, 0.0034], ["Er", 0.6344, 0.3125, 0.905], ["O", 0.9801, 0.7797, 0.5351], ["Nb", 0.6878, 0.6229, 0.9188], ["O", 0.8097, 0.2139, 0.8956], ["Er", 0.3113, 0.6011, 0.6117], ["O", 0.62, 0.6822, 0.9729], ["O", 0.7066, 0.4684, 0.9524], ["O", 0.1327, 0.6317, 0.4544], ["O", 0.5082, 0.3606, 0.851], ["O", 0.927, 0.4314, 0.6623], ["O", 0.4427, 0.4917, 0.4815], ["Nb", 0.4566, 0.2043, 0.8272], ["O", 0.6072, 0.207, 0.5985], ["Er", 0.1975, 0.5597, 0.7175], ["O", 0.2056, 0.1444, 0.7458], ["O", 0.0764, 0.1494, 0.5493], ["O", 0.8425, 0.1741, 0.6349], ["O", 0.6085, 0.9007, 0.8255], ["Nb", 0.5044, 0.0977, 0.6251], ["O", 0.2084, 0.0043, 0.9412], ["O", 0.1561, 0.6554, 0.8721], ["Nb", 0.3829, 0.8417, 0.6972], ["O", 0.3131, 0.3806, 0.7308], ["O", 0.1331, 0.0023, 0.6281], ["Nb", 0.1267, 0.9254, 0.8968], ["O", 0.7879, 0.6114, 0.717], ["Er", 0.8032, 0.0535, 0.6907], ["O", 0.3761, 0.3858, 0.987], ["O", 0.2397, 0.5716, 0.9553], ["O", 0.3764, 0.6116, 0.84], ["O", 0.7183, 0.2961, 0.7019], ["O", 0.0344, 0.6752, 0.7097], ["O", 0.8415, 0.4107, 0.7693], ["O", 0.7085, 0.4344, 0.5979], ["O", 0.5554, 0.1361, 0.8735], ["O", 0.6444, 0.0124, 0.6494], ["O", 0.2463, 0.9463, 0.5426], ["O", 0.0966, 0.1375, 0.4502], ["O", 0.5104, 0.9594, 0.4864], ["Er", 0.0897, 0.6111, 0.5372], ["O", 0.8311, 0.2798, 0.465], ["O", 0.7238, 0.6719, 0.6271], ["O", 0.3303, 0.1403, 0.6046], ["O", 0.3258, 0.6876, 0.6811], ["Nb", 0.8083, 0.0556, 0.9179], ["O", 0.476, 0.2284, 0.5195], ["O", 0.0519, 0.288, 0.8046], ["O", 0.2804, 0.856, 0.8797], ["O", 0.051, 0.7941, 0.9379], ["Nb", 0.6255, 0.6108, 0.7254], ["O", 0.8429, 0.038, 0.842], ["O", 0.9362, 0.186, 0.718], ["Er", 0.9059, 0.6353, 0.6548], ["O", 0.5652, 0.7726, 0.7059], ["O", 0.9909, 0.6395, 0.7966], ["O", 0.0609, 0.406, 0.7365], ["O", 0.6183, 0.6244, 0.4475], ["Nb", 0.6023, 0.8756, 0.7666], ["O", 0.0009, 0.4757, 0.4885], ["O", 0.6469, 0.116, 0.4518], ["O", 0.6051, 0.6928, 0.7795], ["O", 0.1906, 0.4398, 0.5709], ["Nb", 0.9471, 0.788, 0.7456], ["Er", 0.9796, 0.2755, 0.5092], ["Er", 0.6072, 0.1041, 0.5283], ["Er", 0.5645, 0.5453, 0.8289], ["O", 0.7074, 0.927, 0.8985], ["O", 0.4306, 0.8209, 0.9546], ["O", 0.9309, 0.9933, 0.4777], ["Er", 0.3363, 0.6803, 0.9125], ["O", 0.8607, 0.8941, 0.9767], ["O", 0.8029, 0.825, 0.7838], ["Nb", 0.7926, 0.2731, 0.5933], ["O", 0.1245, 0.2626, 0.6416], ["O", 0.7956, 0.1897, 0.543], ["O", 0.8751, 0.8601, 0.6978], ["O", 0.3164, 0.7866, 0.4701], ["O", 0.5713, 0.4765, 0.7585], ["O", 0.0838, 0.1666, 0.9837], ["O", 0.1845, 0.5007, 0.6542], ["O", 0.3818, 0.0416, 0.8294], ["Nb", 0.2245, 0.6387, 0.8188], ["Er", 0.2379, 0.9647, 0.7832], ["O", 0.7677, 0.7094, 0.8672], ["O", 0.7352, 0.0925, 0.9693], ["Nb", 0.1907, 0.0632, 0.5781], ["Er", 0.2326, 0.1174, 0.6737], ["Nb", 0.804, 0.8711, 0.8426], ["O", 0.5305, 0.2332, 0.9553], ["O", 0.2632, 0.6857, 0.5549], ["Er", 0.631, 0.8462, 0.612], ["O", 0.2954, 0.2743, 0.8163], ["O", 0.5232, 0.2084, 0.7749], ["Er", 0.9827, 0.1729, 0.8543], ["O", 0.8584, 0.6706, 0.9418], ["O", 0.4258, 0.9218, 0.6495], ["O", 0.5126, 0.979, 0.5761], ["O", 0.222, 0.301, 0.4857], ["O", 0.6956, 0.4936, 0.8771], ["O", 0.968, 0.8401, 0.8606], ["O", 0.0455, 0.9022, 0.7658], ["Nb", 0.0803, 0.406, 0.6169], ["O", 0.5567, 0.5152, 0.6746], ["O", 0.9584, 0.4551, 0.8541], ["O", 0.4398, 0.1718, 0.6763], ["Nb", 0.88, 0.3394, 0.7126], ["Er", 0.3678, 0.3735, 0.5287], ["Nb", 0.8619, 0.8729, 0.5142], ["Er", 0.5188, 0.3176, 0.7178], ["Nb", 0.2009, 0.2999, 0.7679], ["O", 0.9769, 0.0423, 0.9139], ["Nb", 0.9826, 0.464, 0.7967], ["O", 0.1837, 0.4931, 0.7927], ["O", 0.016, 0.5891, 0.6013], ["O", 0.4346, 0.9038, 0.7564], ["Nb", 0.5938, 0.5458, 0.6164], ["O", 0.1259, 0.0299, 0.8485], ["O", 0.7519, 0.9131, 0.5559], ["Er", 0.9618, 0.6459, 0.8808], ["O", 0.8941, 0.3427, 0.9864], ["O", 0.2416, 0.7492, 0.7756], ["O", 0.9438, 0.3536, 0.5765], ["O", 0.776, 0.7775, 0.4761], ["Er", 0.4896, 0.9513, 0.8803], ["O", 0.4536, 0.4679, 0.5927], ["O", 0.2476, 0.9344, 0.7098], ["O", 0.6781, 0.0018, 0.7415], ["Er", 0.3904, 0.8294, 0.5295], ["O", 0.5035, 0.6964, 0.5968], ["O", 0.5379, 0.668, 0.8939]]}, "structure_after_r2scan": {"lattice_angstrom": [[10.99, 0.0, 0.0], [0.0, 10.99, 0.0], [0.0, 0.0, 31.636]], "sites_fractional": [["Si", 0.0063, 0.0256, 0.4328], ["Si", 0.2157, 0.2314, 0.4393], ["Si", 0.0321, 0.5227, 0.44], ["Si", 0.2374, 0.7286, 0.4333], ["Si", 0.5316, 0.0169, 0.4396], ["Si", 0.7447, 0.2224, 0.4329], ["Si", 0.5102, 0.5218, 0.4365], ["Si", 0.7227, 0.7168, 0.4308], ["Ge", 0.1221, 0.3739, 0.3928], ["Si", 0.3764, 0.1262, 0.4], ["Ge", 0.1197, 0.8728, 0.3949], ["Si", 0.3748, 0.6232, 0.3901], ["Ge", 0.6194, 0.3691, 0.3968], ["Si", 0.872, 0.1218, 0.3863], ["Ge", 0.6202, 0.8717, 0.392], ["Si", 0.8809, 0.6188, 0.3946], ["Si", 0.998, 0.2513, 0.3466], ["Ge", 0.253, 0.0015, 0.3506], ["Si", 0.9964, 0.749, 0.3487], ["Ge", 0.2504, 0.498, 0.3468], ["Si", 0.4951, 0.2479, 0.3503], ["Ge", 0.7474, 0.9941, 0.3455], ["Si", 0.4954, 0.7487, 0.3468], ["Ge", 0.75, 0.4945, 0.3497], ["Si", 0.1236, 0.1264, 0.304], ["Si", 0.3764, 0.3736, 0.304], ["Si", 0.1236, 0.6264, 0.304], ["Si", 0.3764, 0.8736, 0.304], ["Si", 0.6236, 0.1264, 0.304], ["Si", 0.8764, 0.3736, 0.304], ["Si", 0.6236, 0.6264, 0.304], ["Si", 0.8764, 0.8736, 0.304], ["Si", 0.9986, 0.0014, 0.2615], ["Si", 0.2514, 0.2486, 0.2615], ["Si", 0.9986, 0.5014, 0.2615], ["Si", 0.2514, 0.7486, 0.2615], ["Si", 0.4986, 0.0014, 0.2615], ["Si", 0.7514, 0.2486, 0.2615], ["Si", 0.4986, 0.5014, 0.2615], ["Si", 0.7514, 0.7486, 0.2615], ["Ge", 0.1236, 0.3736, 0.2181], ["Si", 0.3764, 0.1264, 0.2181], ["Ge", 0.1236, 0.8736, 0.2181], ["Si", 0.3764, 0.6264, 0.2181], ["Ge", 0.6236, 0.3736, 0.2181], ["Si", 0.8764, 0.1264, 0.2181], ["Ge", 0.6236, 0.8736, 0.2181], ["Si", 0.8764, 0.6264, 0.2181], ["Si", 0.9986, 0.2486, 0.1737], ["Ge", 0.2514, 0.0014, 0.1737], ["Si", 0.9986, 0.7486, 0.1737], ["Ge", 0.2514, 0.5014, 0.1737], ["Si", 0.4986, 0.2486, 0.1737], ["Ge", 0.7514, 0.0014, 0.1737], ["Si", 0.4986, 0.7486, 0.1737], ["Ge", 0.7514, 0.5014, 0.1737], ["Si", 0.1236, 0.1264, 0.1303], ["Si", 0.3764, 0.3736, 0.1303], ["Si", 0.1236, 0.6264, 0.1303], ["Si", 0.3764, 0.8736, 0.1303], ["Si", 0.6236, 0.1264, 0.1303], ["Si", 0.8764, 0.3736, 0.1303], ["Si", 0.6236, 0.6264, 0.1303], ["Si", 0.8764, 0.8736, 0.1303], ["Si", 0.0085, 0.9912, 0.0895], ["Si", 0.251, 0.2521, 0.0868], ["Si", 0.9974, 0.5105, 0.0862], ["Si", 0.249, 0.7552, 0.084], ["Si", 0.491, 0.0069, 0.0852], ["Si", 0.7466, 0.2495, 0.0903], ["Si", 0.5028, 0.5016, 0.0873], ["Si", 0.7516, 0.7456, 0.085], ["Ge", 0.1289, 0.3875, 0.0451], ["Si", 0.3679, 0.1344, 0.0377], ["Ge", 0.103, 0.8641, 0.0353], ["Si", 0.389, 0.6356, 0.0436], ["Ge", 0.6202, 0.3634, 0.044], ["Si", 0.8882, 0.1306, 0.055], ["Ge", 0.6158, 0.8732, 0.0435], ["Si", 0.8811, 0.6303, 0.036], ["Si", 0.9979, 0.2551, 0.0098], ["Ge", 0.1922, 0.0426, 0.9973], ["Si", 0.948, 0.7707, 0.9759], ["Ge", 0.2735, 0.5013, 0.0003], ["Si", 0.4749, 0.2791, 0.9956], ["Ge", 0.7746, 0.9956, 0.0134], ["Si", 0.5137, 0.7463, 0.994], ["Ge", 0.783, 0.4527, 0.0021], ["Er", 0.6503, 0.3013, 0.9027], ["O", 0.9842, 0.7661, 0.5324], ["Nb", 0.6972, 0.617, 0.9171], ["O", 0.8211, 0.1886, 0.8916], ["Er", 0.3196, 0.5916, 0.61], ["O", 0.623, 0.6682, 0.9713], ["O", 0.7196, 0.461, 0.9492], ["O", 0.1357, 0.629, 0.4539], ["O", 0.5224, 0.3482, 0.8488], ["O", 0.938, 0.4192, 0.6606], ["O", 0.4457, 0.4829, 0.4798], ["Nb", 0.472, 0.1937, 0.8248], ["O", 0.6091, 0.1904, 0.5996], ["Er", 0.2019, 0.538, 0.7139], ["O", 0.2062, 0.1316, 0.7465], ["O", 0.0828, 0.1459, 0.5493], ["O", 0.8452, 0.1606, 0.6334], ["O", 0.6253, 0.8854, 0.8211], ["Nb", 0.5129, 0.0779, 0.6261], ["O", 0.212, 0.9978, 0.9409], ["O", 0.1657, 0.6807, 0.8695], ["Nb", 0.3948, 0.8238, 0.6965], ["O", 0.316, 0.3601, 0.7276], ["O", 0.1244, 0.0025, 0.6329], ["Nb", 0.1458, 0.912, 0.8963], ["O", 0.7954, 0.5812, 0.7132], ["Er", 0.8231, 0.026, 0.6853], ["O", 0.3786, 0.3855, 0.9841], ["O", 0.2431, 0.5685, 0.951], ["O", 0.377, 0.5935, 0.8412], ["O", 0.7185, 0.3108, 0.7015], ["O", 0.047, 0.6569, 0.7039], ["O", 0.8541, 0.4007, 0.7706], ["O", 0.7087, 0.4163, 0.5962], ["O", 0.565, 0.1252, 0.8715], ["O", 0.6578, 0.9917, 0.6472], ["O", 0.2386, 0.9344, 0.5492], ["O", 0.0982, 0.1358, 0.4499], ["O", 0.5051, 0.9593, 0.4863], ["Er", 0.0959, 0.6034, 0.5363], ["O", 0.8387, 0.2727, 0.4674], ["O", 0.7286, 0.6548, 0.6244], ["O", 0.3352, 0.1155, 0.6086], ["O", 0.3299, 0.6721, 0.6809], ["Nb", 0.8245, 0.0401, 0.921], ["O", 0.47, 0.2202, 0.5225], ["O", 0.0625, 0.2844, 0.8079], ["O", 0.3094, 0.8578, 0.8826], ["O", 0.0564, 0.7893, 0.9376], ["Nb", 0.6335, 0.588, 0.7244], ["O", 0.861, 0.0209, 0.8265], ["O", 0.9271, 0.1761, 0.7158], ["Er", 0.9107, 0.6221, 0.6528], ["O", 0.5757, 0.7498, 0.7052], ["O", 0.0151, 0.6316, 0.7876], ["O", 0.0684, 0.3904, 0.7356], ["O", 0.6194, 0.6214, 0.4473], ["Nb", 0.6192, 0.8561, 0.7623], ["O", 0.0063, 0.4729, 0.4884], ["O", 0.6462, 0.1163, 0.4536], ["O", 0.6225, 0.674, 0.7783], ["O", 0.1933, 0.4318, 0.5673], ["Nb", 0.9657, 0.7707, 0.7416], ["Er", 0.9974, 0.2735, 0.5062], ["Er", 0.6014, 0.0959, 0.5284], ["Er", 0.5655, 0.5361, 0.8285], ["O", 0.7277, 0.9265, 0.893], ["O", 0.4326, 0.8031, 0.9562], ["O", 0.9357, 0.9874, 0.4777], ["Er", 0.3503, 0.6772, 0.9112], ["O", 0.8672, 0.9014, 0.9745], ["O", 0.8211, 0.8028, 0.7793], ["Nb", 0.7978, 0.2588, 0.5909], ["O", 0.1375, 0.2513, 0.6372], ["O", 0.7897, 0.1721, 0.5425], ["O", 0.8878, 0.8346, 0.6921], ["O", 0.311, 0.7882, 0.4712], ["O", 0.5641, 0.4636, 0.7582], ["O", 0.082, 0.1609, 0.982], ["O", 0.1959, 0.4854, 0.6509], ["O", 0.3989, 0.0287, 0.8249], ["Nb", 0.2297, 0.6331, 0.8175], ["Er", 0.254, 0.9541, 0.7808], ["O", 0.7863, 0.6998, 0.8672], ["O", 0.7353, 0.0901, 0.9678], ["Nb", 0.1862, 0.058, 0.5824], ["Er", 0.2416, 0.1112, 0.6751], ["Nb", 0.8212, 0.8601, 0.8375], ["O", 0.5388, 0.2422, 0.9523], ["O", 0.2686, 0.6774, 0.5544], ["Er", 0.6373, 0.8297, 0.6087], ["O", 0.3093, 0.2616, 0.8146], ["O", 0.5412, 0.1974, 0.7728], ["Er", 0.9924, 0.1411, 0.8495], ["O", 0.8634, 0.6739, 0.9436], ["O", 0.4447, 0.8956, 0.6482], ["O", 0.5163, 0.9651, 0.575], ["O", 0.2205, 0.2985, 0.4851], ["O", 0.6958, 0.4867, 0.8754], ["O", 0.9794, 0.8294, 0.8578], ["O", 0.0639, 0.8879, 0.7592], ["Nb", 0.086, 0.3952, 0.6139], ["O", 0.5568, 0.5012, 0.6731], ["O", 0.975, 0.4734, 0.8538], ["O", 0.4495, 0.1519, 0.6778], ["Nb", 0.8821, 0.3336, 0.7117], ["Er", 0.3682, 0.371, 0.5265], ["Nb", 0.8671, 0.8646, 0.5134], ["Er", 0.522, 0.3046, 0.7171], ["Nb", 0.2075, 0.2884, 0.7683], ["O", 0.9927, 0.0272, 0.9084], ["Nb", 0.9953, 0.4568, 0.7969], ["O", 0.1959, 0.4832, 0.7907], ["O", 0.0231, 0.5773, 0.5998], ["O", 0.4518, 0.891, 0.7539], ["Nb", 0.5973, 0.5309, 0.615], ["O", 0.1438, 0.0093, 0.8451], ["O", 0.7593, 0.8967, 0.5567], ["Er", 0.9759, 0.6507, 0.8869], ["O", 0.8971, 0.3387, 0.9848], ["O", 0.2642, 0.7452, 0.7768], ["O", 0.9483, 0.3411, 0.5739], ["O", 0.7758, 0.7748, 0.4755], ["Er", 0.5069, 0.9396, 0.8738], ["O", 0.4549, 0.4581, 0.5901], ["O", 0.2672, 0.9293, 0.7077], ["O", 0.698, 0.9777, 0.7357], ["Er", 0.3838, 0.8294, 0.5294], ["O", 0.5075, 0.6826, 0.5969], ["O", 0.5496, 0.6697, 0.8898]]}, "definitions": "The barrier for holes is the channel's valence edge less the insulator's, and that for electrons is the insulator's conduction edge less the channel's. By our own rule, the glass's valence edge passes over one filled level for every 20 anions, which in oxides usually puts it 0.2 to 0.7 eV under the highest, and with nitrogen can put it further. Its conduction edge passes over up to as many empty levels that are spread over fewer than ten atoms.", "run_times": ["r²SCAN and HSE06 on the channel's crystal in our DFT code (8 atoms): 120 s on 16 vCPUs (Intel Xeon).", "melt, quench and vibrations of the glass with PET-MAD, 6 runs (102 atoms): 1,194 to 3,096 s each on 4 vCPUs (AMD EPYC, Intel Xeon).", "r²SCAN relaxation of the glass in our DFT code, 6 runs (102 atoms): 363 to 1,024 s each on 16 vCPUs (AMD EPYC, Intel Xeon).", "levels of the glass in our DFT code, once with HSE06 and twice with dielectric-dependent PBE0, 6 runs (102 atoms): 298 to 572 s each on 16 vCPUs (AMD EPYC, Intel Xeon).", "melt and quench of the insulator on the channel with PET-MAD, 10 runs (218 atoms): 620 to 1,267 s each on 16 vCPUs (AMD EPYC, Intel Xeon).", "r²SCAN relaxation of the stack in our DFT code, 10 runs (218 atoms): 246 to 762 s each on 16 vCPUs (AMD EPYC, Intel Xeon)."]}